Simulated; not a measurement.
{"formula": "Rb4CaCd3Br12", "space_group": "Im-3m", "property": "effective masses", "method": {"name": "r²SCAN+rVV10 without spin–orbit coupling or phonons, as the bare bands' conductivity masses, averaged over each edge's carriers at 300 K", "program": "The DFT code and BoltzTraP2 26.3.1", "known_error": "In our tests against HSE06 with spin–orbit coupling, r²SCAN's mean masses were 8% off for the electrons of 12 semiconductors and 13% off for the holes of nine, which were mostly too light."}, "notes": ["The distance to the next band is the least at one k-point, among the states within 0.1 eV of the edge.", "The calculated cell is nearly 4 copies of a smaller one. That folds the bands, so the next band can be the same one, brought from another wavevector.", "The remaining notes are on the crystal's structure and ground state.", "The gap of a halide in r²SCAN+rVV10 is typically 25 to 35% too narrow, by our tests."], "structure": {"cell": {"a": 11.002}, "sites": [["Rb", "8c", 0.25, 0.25, 0.25], ["Ca", "2a", 0, 0, 0], ["Cd", "6b", 0, 0.5, 0.5], ["Br", "12d", 0.25, 0, 0.5], ["Br", "12e", 0.2545, 0, 0]], "relaxed_in": "r²SCAN+rVV10", "starting_structure": "a calculated one from the Alexandria database"}, "values": {"electron_mass_mₑ": 0.29, "electron_density_of_states_mass_mₑ": 0.28, "effective_density_of_conduction_states_at_300_K_per_cm3": 3.8e+18, "distance_to_the_next_conduction_band_eV": 2.35, "hole_mass_mₑ": 1.3, "hole_density_of_states_mass_mₑ": 1.3, "effective_density_of_valence_states_at_300_K_per_cm3": 3.8e+19, "distance_to_the_next_valence_band_eV": 0.0}, "ground_state": {"method": "r²SCAN+rVV10", "program": "dft", "energy_above_hull_meV_per_atom": 49, "magnetic_order": "none"}, "run_times": {"this_property": ["r²SCAN+rVV10 single point with band energies, 6 runs (20 atoms, 3×3×3 k-mesh): from 6 s (bands at 11 k-points) to 67 s (bands at 320 k-points) on 16 vCPUs (Intel Xeon), summing to 3.0 min.", "BoltzTraP2, band interpolation and Boltzmann transport (20 atoms, 11 bands, 117 irreducible k-points): 5 s on 4 vCPUs (Intel Xeon).", "Together these used 49 vCPU-minutes."]}}